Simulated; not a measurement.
{"molecule": "AlCl2(SMe)", "what": "The cross section and rate for the ionisation of dichloro(methanethiolato)aluminium by electrons, with its polarisability, in the gas", "formula": "CH3AlCl2S", "ligands": {"SMe": "methanethiolato"}, "about": "Each species is calculated as one molecule in vacuum, in its lowest form found. Molecules are chosen to fill series, and some have never been made.", "series": ["The ions of MCl2(SMe), in the gas", "The ions of Al(SMe)X2, in the gas", "The ions of AlCl2X, in the gas"], "method": {"structure": "The lowest form found of the neutral, a singlet, from starts that the learned potential OrbMol-v2 proposed. It was relaxed in ωB97X-D3(BJ), in PySCF.", "cross_section": "The binary-encounter-Bethe (BEB) model of Kim and Rudd (Phys. Rev. A 50, 3954), a formula with no fitted constant, on the binding and kinetic energies of Hartree–Fock orbitals from PySCF 2.15.1. Those are in def2-TZVP. The level with the largest share (96%) of the orbital that ωB97X-D3(BJ)'s ion lacks is moved to ωB97M-V's vertical ionisation energy, as is any that lies above that, and the others keep Hartree–Fock's energies, which are often too deep. The rates depend strongly on those levels, so they're rougher than the peak. It's the total over all the ions that a collision gives, but leaves out excitation followed by autoionisation. Orbitals of like energies are listed together. Atoms beyond Ne have that basis uncontracted, and SBKJC core potentials, after Huo and Kim (Chem. Phys. Lett. 319, 576). Ionisation from those cores is left out.", "on_G₀W₀'s_levels": "The same sum, on ωB97X-D3(BJ)'s orbitals in that basis, with their binding energies from PySCF's G₀W₀ (density-fitted, by analytic continuation), and with no level moved. Each estimates a band of the photoelectron spectrum, without spin–orbit coupling, though beyond about 20 eV a real band often breaks up into satellites. Levels that DFT puts deeper than 40 eV only keep DFT's energies, and are marked so. A level's make-up is Löwdin's, in the free atoms' orbitals.", "dipole_and_polarisability": "ωB97M-V without its VV10 term, in PySCF, with all electrons in x2c-TZVPPall and diffuse functions. The polarisability is the electronic part alone, from the dipole in small static fields."}, "checks_against_measurements": ["On 13 measured peak cross sections of main-group molecules (etchants, CO2 and halides of Si, Ga, Ge and Sn), BEB on Hartree–Fock's levels is off by a mean of 1.54 Å² (20.6%), and it misses the limits that were set beforehand (20% in values, 50% in their differences, and 85% of those with the right sign). Its mean signed error is -9.8%, and its largest is 3.71 Å². Its differences between related molecules are 38% off, and 10 of the 11 that are clearly not zero have the right sign. On those 13, BEB on G₀W₀'s levels is off by 22.7%, and misses the limits too. On 7 more (alcohols, oxides of nitrogen and C2H2), which are too few to judge, the two are off by 12.5% and 20.6%, or 16.1% and 19.5% with a rough value for SiMe4.", "The rates, and the cross sections away from the peak, aren't checked.", "On 240 measured photoelectron bands up to 20 eV, of 50 small closed-shell molecules with no metal (matched in order), G₀W₀ is off by a mean of 0.24 eV (1.6%) and at most 1.0 eV, which passes the limit of 3% that was set beforehand. On 58 measured first bands of closed shells, many with heavy atoms, G₀W₀ is off by a mean of 0.15 eV (1.3%) and at most 0.5 eV, which passes the limit of 3% that was set beforehand. Radicals' aren't checked.", "On 16 measured polarisabilities (of hydrides, halides, three metallocenes and OsO4), ωB97M-V is off by a mean of 0.31 Å³ (3.6%), which passes the limit of 6% that was set beforehand, as do its trends. It had no case like this one, so this counts as unchecked."], "vertical_ionisation_energy_eV": {"ωB97M-V": 9.76, "PBE0-D3(BJ)": 9.66, "r²SCAN-D4": 9.59, "B2GP-PLYP-D3(BJ)": 9.73, "CCSD(T)": 9.84}, "Hartree–Fock_orbitals_[binding_eV,kinetic_eV,electrons]": [[10.3, 19.2, 2, "moved to the ionisation energy"], [11.6, 21.0, 2], [12.7, 23.9, 2], [12.9, 22.7, 2], [13.3, 22.0, 4], [13.9, 23.7, 2], [14.5, 22.2, 2], [15.9, 21.3, 2], [16.4, 25.2, 2], [16.9, 21.8, 2], [23.5, 22.5, 2], [28.3, 23.5, 2], [29.7, 14.2, 4], [306.7, 436.0, 2]], "BEB_cross_section_Å²": {"10 eV": 0.0441, "12 eV": 0.466, "15 eV": 2.07, "20 eV": 5.76, "30 eV": 10.6, "50 eV": 14.3, "70 eV": 14.9, "100 eV": 14.1, "200 eV": 10.8, "500 eV": 6.14, "1000 eV": 3.67}, "its_peak": {"eV": 68, "Å²": 14.9}, "BEB_rate_coefficient_for_Maxwellian_electrons_m³_per_s": {"kT = 2 eV": {"value": 3.3e-16, "with_the_methods'_highest_and_lowest_ionisation_energies": [3.2e-16, 3.5e-16]}, "kT = 3 eV": {"value": 2.9e-15, "with_the_methods'_highest_and_lowest_ionisation_energies": [2.8e-15, 3e-15]}, "kT = 5 eV": {"value": 2e-14, "with_the_methods'_highest_and_lowest_ionisation_energies": [2e-14, 2e-14]}, "kT = 10 eV": {"value": 1.1e-13, "with_the_methods'_highest_and_lowest_ionisation_energies": [1.1e-13, 1.1e-13]}}, "on_G₀W₀'s_levels": {"G₀W₀_levels_[binding_eV,kinetic_eV,electrons,make-up]": [[9.9, 19.7, 2, "84% S 3p"], [11.1, 21.6, 2, "67% S 3p"], [12.0, 24.1, 2, "96% Cl 3p"], [12.3, 22.9, 2, "99% Cl 3p"], [12.7, 21.9, 4, "82% Cl 3p"], [13.3, 24.5, 2, "51% Cl 3p"], [13.8, 22.4, 2, "55% Cl 3p"], [15.1, 22.3, 2, "46% Cl 3p, 24% C 2p"], [15.4, 25.3, 2, "57% C 2p, 32% H 1s"], [15.8, 20.6, 2, "32% C 2p, 21% Cl 3p"], [20.8, 24.0, 2, "36% S 3s, 20% H 1s"], [24.5, 23.0, 2, "33% S 3s, 32% C 2s"], [25.3, 14.3, 4, "84% Cl 3s"], [280.7, 435.5, 2, "99% C 1s", "DFT's"]], "BEB_cross_section_Å²": {"10 eV": 0.01, "12 eV": 0.472, "15 eV": 2.51, "20 eV": 6.62, "30 eV": 12.0, "50 eV": 15.8, "70 eV": 16.3, "100 eV": 15.4, "200 eV": 11.7, "500 eV": 6.59, "1000 eV": 3.93}, "its_peak": {"eV": 66, "Å²": 16.3}, "BEB_rate_coefficient_for_Maxwellian_electrons_m³_per_s": {"kT = 2 eV": 3.7e-16, "kT = 3 eV": 3.3e-15, "kT = 5 eV": 2.3e-14, "kT = 10 eV": 1.2e-13}, "agreement": "Its first level, at 9.94 eV, is 2% above ωB97M-V's vertical ionisation energy. Its peak is 10% above that on Hartree–Fock's levels, and its rate at kT = 3 eV is 16% above theirs."}, "in_ωB97M-V": {"dipole_moment_D": 1.95, "mean_polarisability_Å³": 12.7}, "atoms_in_ωB97X-D3(BJ)_Å": "Al 0.000 0.000 0.000; Cl -1.750 0.306 -1.073; Cl 1.189 1.627 0.521; C 2.133 -1.662 1.461; S 0.572 -1.984 0.567; H 2.876 -1.218 0.802; H 1.967 -1.013 2.318; H 2.494 -2.629 1.808", "run_times": ["ωB97X-D3(BJ) relaxations of a neutral species, with its vibrations, and its single points in four functionals and with spin–orbit coupling, and its ions at that structure, its Hartree–Fock orbitals and its dipole in small fields, in PySCF (8 atoms): 425 s on 4 vCPUs (Intel Xeon).", "ωB97X-D3(BJ) single points of a neutral and its cation, with the neutral's Hartree–Fock orbitals and G0W0 levels, in PySCF (8 atoms): 50 s on 4 vCPUs (Intel Xeon)."]}